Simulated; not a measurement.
{"formula": "Sr3CaMnTi3O12", "space_group": "Pma2", "property": "Bader charges", "method": {"name": "r²SCAN+U (U = 1.7 eV on Mn and 1.4 eV on Ti), with Bader's analysis of the density", "program": "our DFT code", "known_error": "In our tests on over 100 crystals, our DFT code's and VASP's mean charges of an element differed by 0.01 e in the median, and by about 0.3 e at most, in perchlorates, where our DFT code's match a calculation with all the electrons."}, "notes": ["Sites are numbered by element in the order of the structure's list, and are given only where an element's atoms differ by 0.05 e or more.", "A Bader charge is not an oxidation state: in a salt it's usually smaller, and in an alloy it also counts how the atoms share the space.", "Our own script averages the atoms' charges, and gives any maximum of the density on a bond between two like atoms of a non-metal or metalloid to those atoms.", "The remaining notes are on the crystal's structure and ground state.", "In our tests on oxides, the gap in r²SCAN with a U missed measured ones by 0.5 eV on average, and was about as often too wide as too narrow.", "r²SCAN+U can choose the wrong magnetic order, or give one to a crystal that really has none."], "values": {"mean_charges_e": {"Sr": 1.62, "Ca": 1.64, "Mn": 2.02, "Ti": 2.38, "O": -1.3}, "charges_of_unlike_sites_e": {"O1": -1.29, "O2": -1.28, "O3": -1.34, "O4": -1.32, "O5": -1.33, "O6": -1.32, "O7": -1.23, "O8": -1.33, "O9": -1.33, "O10": -1.28}, "mean_basin_volumes_Å3": {"Sr": 15.0, "Ca": 11.9, "Mn": 6.6, "Ti": 6.6, "O": 12.3}}, "structure": {"cell": {"a": 7.704, "b": 7.701, "c": 7.779}, "sites": [["Sr", "2c", 0.25, 0.2474, 0], ["Sr", "2c", 0.25, 0.2468, 0.492], ["Sr", "2c", 0.25, 0.7526, 0.4932], ["Ca", "2c", 0.25, 0.7546, 0.0024], ["Mn", "2a", 0, 0, 0.2454], ["Ti", "2a", 0, 0, 0.7498], ["Ti", "2b", 0, 0.5, 0.2451], ["Ti", "2b", 0, 0.5, 0.7489], ["O", "2a", 0, 0, 0.4916], ["O", "2a", 0, 0, 1.0009], ["O", "2b", 0, 0.5, 0.4952], ["O", "2b", 0, 0.5, 0.9968], ["O", "2c", 0.25, 0.5252, 0.24], ["O", "2c", 0.25, 0.4629, 0.7443], ["O", "2c", 0.25, 0.9695, 0.2389], ["O", "2c", 0.25, 1.0354, 0.7453], ["O", "4d", 0.0389, 0.751, 0.7541], ["O", "4d", -0.023, 0.7549, 0.2457]], "relaxed_in": "r²SCAN+U (U = 1.7 eV on Mn and 1.4 eV on Ti)", "starting_structure": "a calculated one from the Materials Project"}, "ground_state": {"method": "r²SCAN+U", "program": "our DFT code", "energy_above_hull_meV_per_atom": 18, "magnetic_order": "antiferromagnetic"}, "run_times": {"this_property": ["Our DFT code, r²SCAN+U single point with Bader charges (80 atoms, 48 k-points, spin-polarised): 3.9 min on 16 vCPUs (AMD EPYC)."]}}